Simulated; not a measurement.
{"material": "amorphous Si₇₅Al₂₅ oxide", "nominal_atomic_percent": {"Al": 8.7, "O": 65.22, "Si": 26.09}, "how_its_cells_were_made": "The learned potential PET-MAD-S 1.6 cooled 6 melts of about 100 atoms (starting temperature 4000 to 4500 K) at 89 to 99 K/ps, with its pressure corrected to DFT's, to 45% of their starting temperature, and then to 300 K in a few ps. VASP, in r²SCAN+rVV10 without spin, then relaxed each glass's atoms and volume at 0 K. Springs kept the hot anions from pairing. So fast a quench leaves more disorder than a real glass has, and the composition may really crystallise or unmix.", "cell": "Number 4 of 6. One cell's values scatter about the glass's.", "atoms_in_the_cell": {"Al": 8, "O": 64, "Si": 26}, "structure": {"method": "A learned potential's quench, last relaxed in r²SCAN+rVV10 by our DFT code.", "cubic_cell_side_angstrom": 11.132, "positions_angstrom": {"Al": [[1.67, 5.22, 7.64], [5.24, 9.44, 9.53], [11.0, 10.04, 8.42], [8.7, 6.3, 2.48], [8.55, 7.99, 5.12], [10.73, 7.74, 3.53], [1.09, 1.31, 8.72], [3.83, 10.01, 5.62]], "O": [[2.4, 2.38, 1.63], [10.44, 1.19, 0.61], [10.11, 9.13, 4.51], [9.41, 6.7, 4.15], [11.13, 4.96, 7.61], [2.25, 3.6, 3.99], [9.82, 7.74, 1.97], [0.9, 7.19, 0.61], [2.71, 6.79, 8.08], [2.77, 1.04, 8.64], [3.76, 9.22, 8.63], [4.78, 9.55, 4.31], [8.77, 2.0, 2.72], [8.53, 0.07, 4.51], [5.0, 6.97, 4.04], [7.23, 8.48, 4.18], [11.0, 0.58, 5.08], [2.23, 5.68, 5.99], [4.74, 2.67, 9.13], [6.25, 4.36, 0.29], [5.17, 2.59, 1.9], [7.9, 2.54, 5.18], [3.84, 1.01, 10.98], [1.68, 5.02, 1.9], [10.72, 9.52, 0.35], [0.41, 11.13, 9.76], [3.29, 7.33, 1.5], [2.62, 4.24, 8.7], [10.51, 0.06, 2.74], [0.55, 0.23, 7.39], [1.07, 8.83, 8.16], [4.11, 1.84, 4.34], [5.45, 6.87, 0.05], [5.09, 5.23, 9.22], [6.81, 1.69, 7.4], [1.21, 7.3, 3.2], [3.73, 4.02, 11.13], [6.61, 4.16, 6.88], [4.54, 9.27, 11.09], [4.75, 0.05, 6.52], [8.31, 8.0, 6.81], [9.75, 4.55, 9.79], [1.94, 1.98, 5.98], [0.09, 2.84, 2.58], [6.78, 8.78, 9.04], [9.79, 7.21, 10.45], [7.08, 5.94, 2.79], [7.18, 10.32, 7.1], [7.61, 5.97, 9.92], [3.99, 3.59, 6.2], [3.97, 0.34, 2.3], [9.08, 5.39, 1.05], [1.67, 11.07, 0.95], [5.7, 4.5, 4.51], [4.61, 5.07, 2.25], [9.0, 3.29, 7.52], [2.2, 10.53, 5.42], [4.85, 6.06, 6.52], [3.23, 8.32, 6.34], [0.08, 2.64, 8.82], [5.67, 8.48, 2.08], [5.38, 0.14, 9.0], [6.4, 1.01, 3.5], [9.34, 9.69, 8.49]], "Si": [[2.95, 0.91, 1.18], [7.64, 2.91, 6.76], [7.86, 1.46, 3.98], [4.93, 1.44, 3.02], [6.05, 0.28, 7.39], [1.85, 6.67, 1.84], [5.63, 5.64, 3.37], [6.13, 5.64, 10.41], [7.93, 9.11, 7.93], [9.06, 5.73, 10.61], [1.6, 3.5, 2.5], [3.07, 2.78, 5.12], [1.22, 0.53, 5.92], [10.04, 10.76, 4.23], [3.98, 4.07, 9.5], [5.7, 8.43, 3.69], [0.21, 11.0, 0.24], [4.13, 1.22, 9.42], [3.38, 6.66, 6.46], [10.26, 3.86, 8.41], [4.68, 8.0, 0.91], [4.92, 3.96, 1.11], [5.3, 4.55, 6.06], [2.58, 8.44, 7.99], [10.24, 1.61, 2.17], [10.6, 7.92, 0.51]]}}, "density": {"method": "The volume that VASP's r²SCAN+rVV10 gave after the learned potential's quench.", "known_error": "It was 4% from the measured density (root mean square) in 45 oxide glasses and dense films.", "g_per_cm3": 2.37}, "thermal_conductivity": {"method": "Calculated by the harmonic theory of Allen and Feldman, in r²SCAN+rVV10 without spin, by our plane-wave PAW DFT code. That relaxed the cell's atoms again at its volume, to 0.003 eV/Å, and found its force constants by perturbation theory, at 500 eV and Γ. They were interpolated to 4×4×4 wavevectors, with the long-ranged forces of the Born charges. A mode's diffusivity sums its couplings to the others by the heat flux, and we gave that sum's delta function a Gaussian's standard deviation of 1.5 meV, which is four spacings of the lower half of the modes. The modes have Bose–Einstein statistics, and the structure is frozen at every temperature. Anharmonicity, the long free paths of sound waves, any electrons' heat and a film's interfaces are left out.", "known_error": "It usually reads low, and it failed its check on films. For about 55 bulk oxide glasses at room temperature, it gave a median 0.8 of the measured value, and 0.65 to 1.1 for eight in ten. About a quarter of those were measured as diffusivities, which we multiplied by our own heat capacities. For 19 oxide and nitride films the median was 0.8 too, but that range was 0.5 to 1.6, and it predicted the changes between one laboratory's films no better than assuming none. In–Zn and In–Ga–Zn oxides read 0.45 to 0.75, and no oxide of Hf or Zr could be checked. Other temperatures are nearly unchecked, and the cold values can be much lower still, as Si₃N₄'s was at 100 K.", "at_300_k_w_per_m_k": 0.969, "along_x_y_and_z_at_300_k_w_per_m_k": [1.18, 0.868, 0.86], "by_temperature_w_per_m_k": {"100 K": 0.478, "150 K": 0.667, "200 K": 0.799, "250 K": 0.896, "300 K": 0.969, "400 K": 1.07, "500 K": 1.13, "600 K": 1.18}}, "dielectric_response": {"method": "Perturbation theory in r²SCAN+rVV10 by our DFT code, on a shifted 2×2×2 mesh, with the ions' part from the harmonic modes at Γ. One soft mode can dominate that part in a cell.", "known_error": "These weren't themselves checked against measurements. In 356 oxide cells both constants were a median 2% above those of a method in VASP, whose static constant erred by about 25% against measured oxides. That one was 1.6 to 1.8 times too high for five of nine films with much La or Zr, and only 0.4 to 0.6 of the four highest measured constants, those of Nb₂O₅, SrTa₂O₆, LaLuO₃ and a bismuth borate.", "electronic_dielectric_constant": 2.26, "static_dielectric_constant": 4.37, "mean_born_charges_e": {"Al": 2.65, "O": -1.63, "Si": 3.2}}, "run_times": ["r²SCAN+rVV10 relaxation, perturbation theory with a field and Allen–Feldman sums in our DFT code (98 atoms): 398 s on 16 vCPUs (AMD EPYC)."]}